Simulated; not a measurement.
{"formula": "Ti5MoN6", "space_group": "C2/m", "property": "relaxed structure and formation energy", "method": {"name": "r²SCAN", "program": "dft", "known_error": "On compounds other than oxides and halides in our tests, it missed measured formation enthalpies by 0.06 eV per atom and volumes by 1.6% on average. Its competing phases and elements may have used any of our builds. Put on one zero, their energies agreed within 0.13 meV per atom in nine of ten, but about one magnetic run in fifty ended in another state."}, "notes": ["A learned potential took the relaxation's first steps, and DFT finished it. No distortion of lower symmetry was looked for, except any that an order of spins or orbitals brings, so the crystal may be unstable against one.", "The hull is built from a list of measured and predicted phases of these elements, in the same method. Most of those were relaxed by a learned potential and then loosely by DFT, which in a few left the potential's cell as it was.", "In our tests the cohesive energies of 22 transition metals missed by 0.4 eV per atom on average, and a compound carries its elements' errors in proportion.", "The states at the Fermi level are averaged over about 0.1 eV.", "A label such as Ti1 counts that element's sites, in the structure's order.", "The formation energy is relative to ω-Ti (lower in r²SCAN than its usual form), bcc Mo and N₂ molecules.", "Our list of phases has no other structure of this formula, so none was compared."], "values": {"formation_energy_eV_per_atom": -1.676, "energy_above_hull_meV_per_atom": 34, "cohesive_energy_eV_per_atom": 6.49, "band_gap_eV": 0.0, "states_at_fermi_level_per_eV_per_atom": 0.44, "unenhanced_sommerfeld_coefficient_mJ_per_K2_per_mol_of_atoms": 1.05, "density_g_per_cm3": 6.07, "volume_Å3_per_atom": 9.56, "magnetic_order": "none", "dimensions_of_bonding": 3, "is_polar": false, "nearest_neighbours_Å": {"Ti–N": 2.07, "Mo–N": 2.17}, "neighbours": {"Ti1": "6 N (2 at 2.07 and 4 at 2.14 Å), 10 Ti (4 at 2.98, 4 at 2.99 and 2 at 3.05 Å) and 2 Mo at 3.00 Å [TiN₆ octahedron, angles 87 to 93°]", "Ti2": "6 N (4 at 2.10 and 2 at 2.13 Å), 10 Ti at 2.92 to 3.05 Å and 2 Mo at 2.97 Å [TiN₆ octahedron, angles 88 to 94°]", "Ti3": "6 N (4 at 2.11 and 2 at 2.12 Å), 9 Ti at 2.99 to 3.02 Å and 3 Mo (2 at 3.00 and 1 at 3.01 Å) [TiN₆ octahedron]", "Mo": "6 N (2 at 2.17 and 4 at 2.18 Å) and 12 Ti (4 at 2.97, 6 at 3.00 and 2 at 3.01 Å) [MoN₆ octahedron]", "N1": "5 Ti (1 at 2.07, 2 at 2.10 and 2 at 2.11 Å) and 1 Mo at 2.17 Å", "N2": "5 Ti at 2.10 to 2.14 Å and 1 Mo at 2.18 Å"}, "lowest_mixture_of_other_formulas": [{"formula": "TiN", "space_group": "Fm-3m", "share_of_atoms": 0.833, "formation_energy_eV_per_atom": -1.943, "structure_is_from": "the Materials Project"}, {"formula": "Mo5N6", "space_group": "P6_3/mcm", "share_of_atoms": 0.153, "formation_energy_eV_per_atom": -0.595, "structure_is_by_analogy": true}, {"formula": "Mo", "share_of_atoms": 0.014}], "energy_above_that_mixture_meV_per_atom": 34}, "structure": {"cell": {"a": 5.202, "b": 9.015, "c": 5.184, "beta": 109.38}, "sites": [["Ti", "2a", 0, 0, 0], ["Ti", "4g", 0, 0.3382, 0], ["Ti", "4h", 0, 0.166, 0.5], ["Mo", "2d", 0, 0.5, 0.5], ["N", "4i", 0.2423, 0, 0.7541], ["N", "8j", 0.2438, 0.1721, 0.2453]], "relaxed_in": "r²SCAN", "before_relaxation": {"source": "a calculated one from the Alexandria database", "space_group": "C2/m", "cell": {"a": 5.232, "b": 9.053, "c": 5.215, "beta": 109.38}, "sites": [["Ti", "2a", 0, 0, 0], ["Ti", "4g", 0, 0.3383, 0], ["Ti", "4h", 0, 0.1666, 0.5], ["Mo", "2d", 0, 0.5, 0.5], ["N", "4i", 0.2428, 0, 0.7539], ["N", "8j", 0.2437, 0.1716, 0.2451]]}}, "notes_on_the_results": {"notes": ["Through their 6 N, Ti1 and Ti2 each share edges with 10 Ti and 2 Mo, and corners with 4 Ti (Ti–N–Ti 176 to 177°) and 2 Mo. Through its 6 N, Ti3 shares edges with 9 Ti and 3 Mo, and corners with 6 Ti (Ti–N–Ti 176 to 177°). Through its 6 N, Mo shares edges with 12 Ti, and corners with 6 Ti.", "No lower state came from starting with parallel or opposed spins."]}, "run_times": {"relaxation_and_ground_state": ["The learned potential PET-MAD, first guess at the structure, which DFT may not use (12 atoms): 12 s on 4 vCPUs (Intel Xeon).", "r²SCAN single point, 8 runs (12 atoms): from 9 s (288 k-points, light settings) to 41 s (288 k-points, spin-polarised, light settings) on 4 vCPUs, summing to 2.6 min.", "r²SCAN single point, 3 runs (spin-polarised, light settings): from 6 s (12 atoms, 288 k-points) to 11 s (24 atoms, 144 k-points) on 16 vCPUs (AMD EPYC), summing to 23 s.", "r²SCAN relaxation (12 atoms, 288 k-points, 5 steps): 17 s on 4 vCPUs (Intel Xeon 6975P-C).", "r²SCAN single point with band energies (12 atoms, 448 k-points, bands at 583 k-points): 9 s on 16 vCPUs (AMD EPYC).", "Together these used 21 vCPU-minutes."]}}